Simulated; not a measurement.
{"formula": "Sr2DyNbO6", "space_group": "P2_1/c", "property": "point defect", "of": {"defect": "W on Nb's site"}, "method": {"name": "HSE06 supercell at one k-point, with the atoms held where r²SCAN left them after a search in PBEsol, and corrected for its size", "program": "VASP 6.6.1, with our DFT code for the band gap and the permittivities, and pydefect 0.10.1 for the correction"}, "notes": ["Charges from +1 to −3 were calculated, in a supercell of 80 atoms whose images lie 11.6 Å apart. There, at one mean-value k-point, away from Γ, VASP relaxed 20 defect structures with PBEsol, and then, with r²SCAN, the best at each charge that the defect held. A relaxation stops, often at its first step in the second functional, once it is predicted to gain under 4 meV more in the first or 8 meV in the second, and that gain is counted. One that runs out of steps may have up to 50 meV left. The size correction (after Kumagai and Oba) uses a static permittivity of 29 to 35 by axis.", "Where W has a partly filled d or f shell, its levels are less sure, since its structures and spins come from semilocal functionals, and a hybrid too can misplace such a shell.", "Each charge's spin was chosen at a k-point that splits degenerate levels, and in PBEsol unless another came close there, so a higher one may be the true one. Only the nearest neighbours are listed, so longer bonds may be left out.", "The remaining notes are on the crystal's structure and ground state.", "Dy is calculated as trivalent, with its 4f electrons held in the core, so their moment and levels are left out. Its PAW file is pslibrary's, regenerated with an added f projector that was set by agreement with VASP.", "The gap in r²SCAN is usually too narrow, but the 4f levels that are left out, above all Pr's and Tb's, can really lie inside a wide gap, and make the real one narrower still."], "caution": "Some of these results are doubtful; see the notes after them.", "values": {"host_band_gap_eV": 4.87, "stable_charges": [1, 0, -1], "transition_levels": [{"charges": "+1/0", "above_valence_band_eV": 3.91, "below_conduction_band_eV": 0.97}, {"charges": "0/-1", "above_valence_band_eV": 4.5, "below_conduction_band_eV": 0.37}]}, "structure": {"cell": {"a": 5.806, "b": 5.887, "c": 10.067, "beta": 125.01}, "sites": [["Sr", "4e", 0.2583, 0.0375, 0.7496], ["Dy", "2a", 0, 0, 0], ["Nb", "2d", 0.5, 0, 0.5], ["O", "4e", 0.1837, 0.0243, 0.2654], ["O", "4e", 0.2676, 0.6968, 0.0416], ["O", "4e", 0.351, 0.2253, 0.0453]], "relaxed_in": "r²SCAN", "starting_structure": "a calculated one from the Open Quantum Materials Database"}, "ground_state": {"method": "r²SCAN", "program": "our DFT code", "energy_above_hull_meV_per_atom": 0, "magnetic_order_without_4f_moments": "none"}, "notes_on_the_results": {"notes": ["VASP then ran HSE06 on three of the defect's structures and on the perfect cell, with the atoms held. Those are the states that were stable in r²SCAN or might become so, with any other spin that lay lowest in PBEsol but that neither of the two could hold, and the hybrid hasn't tested any other charge. The valence-band top is the perfect cell's highest level, moved by r²SCAN's step from its k-point to the true top, and the gap of 4.9 eV is HSE06's by our DFT code. The 4f electrons of Dy are held in the core, so any band edge, level or trapping that they would bring is left out.", "As the Fermi level rises through the gap, the defect's charge goes from +1 to 0, then −1. (+1/0) lies 3.91 eV above the valence-band top and 0.97 eV below the conduction-band bottom. (0/−1) lies 4.50 eV above the valence-band top and 0.37 eV below the conduction-band bottom.", "Counting from the valence-band top, the study from r²SCAN's energies, in the same gap, has (+1/0) at 4.06 eV; (0/−1) at 4.51 eV.", "At a charge of +1, it has 6 O at 1.94 Å, where Nb had 6 O at 2.00 Å. At a charge of 0, with one unpaired electron and 84% of the atoms' spin on one W, it has 6 O at 1.95 to 2.00 Å, where Nb had 6 O at 2.00 Å. At a charge of −1, with two unpaired electrons and 83% of the atoms' spin on one W, it has 6 O at 2.01 to 2.05 Å, where Nb had 6 O at 2.00 Å.", "In the study in r²SCAN, the last electron at a charge of −1 is bound hardly more deeply, if at all, than one that traps itself in the perfect crystal, which gains 0.33 eV with its self-interaction avoided. So it may belong or pass to the host, and that charge may not be stable. In such a compound of Nb, HSE06's gap may be too wide as well as too narrow, and the levels' depths err with it."], "on_the_method": {"known_error": "Twenty donors' levels were 0.13 eV from measured ones on average, but the eight deeper than 0.1 eV were 0.3 off and the worst 1.2."}}, "run_times": {"this_property": ["Our DFT code, r²SCAN single point (20 atoms, 36 k-points): 15 s on 4 vCPUs (AMD EPYC).", "Our DFT code, HSE06 single point with band energies (20 atoms, 24 k-points, bands at 5 k-points): 1.9 min on 16 vCPUs (AMD EPYC).", "Our DFT code, r²SCAN single point with band energies (20 atoms, 64 k-points, bands at 4 k-points): 21 s on 4 vCPUs (AMD EPYC).", "Our DFT code, r²SCAN DFPT Γ-point phonons, permittivity and Born charges with their ground state (20 atoms, 36 k-points, 144-point k-mesh for the field's response in a reduced basis): 8.5 min on 16 vCPUs (AMD EPYC).", "pydefect, finite-size charge corrections, 24 runs: 2 to 3 s each on 4 vCPUs, summing to 61 s.", "Its runs, timed or not, include those on the perfect crystal, and the semilocal search for the defect's structures."]}}